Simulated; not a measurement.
{"formula": "KP", "space_group": "P2_12_12_1", "property": "Seebeck coefficient against doping and temperature", "of": {"carriers": "electrons"}, "method": {"name": "Boltzmann equation at a constant relaxation time, on r²SCAN's bands with spin–orbit coupling and without rVV10", "program": "The DFT code and BoltzTraP2 26.3.1", "known_error": "In our only tests with gaps over 1 eV in r²SCAN, on three oxides and TiCoSb, whose gaps reach 2.2 eV, it fell short of all 14 measured coefficients, typically by a third. Our checks add no k-points between the lines that a note describes, so a value can occasionally be off by several times what they show, above all where many bands cross near an edge, as in a supercell."}, "notes": ["Each mass is that of one parabolic band with as many electrons and the same conductivity or Seebeck coefficient.", "The values without an axis are for grains of all orientations side by side.", "While one sign of carrier conducts, the coefficient depends on how the relaxation time changes with energy, and not on its length. The second set of values has scattering in proportion to the density of states, which in doped crystals missed measurements by more, nearly always falling short, and sometimes had the wrong sign.", "The highest power factor is sought among the dopings of 10¹⁷ to 10²¹ per cm³ that give the coefficient the carriers' own sign, and leave the Fermi level within 0.5 eV of the gap.", "Doping only moves the Fermi level in the static crystal's bands, which is crude at 10²¹ per cm³. Phonon drag and polarons are left out, and whether the crystal can be so doped or so heated isn't calculated.", "The remaining notes are on the crystal's structure and ground state.", "The gap in r²SCAN+rVV10 is typically 20 to 30% too narrow, by our tests."], "caution": "The crystal's structure or ground state is in some doubt; see the notes after the results.", "values": {"net_doping_per_cm3": [1e+18, 1e+19, 1e+20, 1e+21], "seebeck_coefficient_microvolt_per_K": {"300 K": [-478, -283, -111, -33], "600 K": [-569, -371, -185, -61], "900 K": [-624, -427, -236, -86]}, "seebeck_coefficient_with_scattering_by_density_of_states_microvolt_per_K": {"300 K": [-434, -240, -77, -1], "600 K": [-517, -320, -135, -14], "900 K": [-566, -368, -177, -34]}, "seebeck_coefficient_by_axis_microvolt_per_K": {"a": {"300 K": [-478, -282, -112, -37], "600 K": [-570, -373, -188, -70], "900 K": [-630, -433, -242, -96]}, "b": {"300 K": [-491, -295, -119, -16], "600 K": [-574, -376, -185, -34], "900 K": [-617, -420, -225, -59]}, "c": {"300 K": [-475, -280, -108, null], "600 K": [-562, -365, -177, null], "900 K": [-611, -413, -220, null]}}, "conductivity_over_relaxation_time_1e18_per_ohm_m_s": {"300 K": [0.045, 0.44, 4.2, 32], "600 K": [0.042, 0.41, 4.0, 31], "900 K": [0.038, 0.38, 3.7, 29]}, "conductivity_over_relaxation_time_by_axis_1e18_per_ohm_m_s": {"a": {"300 K": [0.089, 0.89, 8.5, 69], "600 K": [0.084, 0.83, 8.1, 67], "900 K": [0.078, 0.78, 7.6, 65]}, "b": {"300 K": [0.0093, 0.093, 0.98, 6.3], "600 K": [0.0094, 0.094, 0.93, 5.9], "900 K": [0.0086, 0.086, 0.83, 5.4]}, "c": {"300 K": [0.035, 0.35, 3.3, null], "600 K": [0.032, 0.31, 3.0, null], "900 K": [0.028, 0.28, 2.6, null]}}, "undoped_seebeck_coefficient_microvolt_per_K": {"900 K": -354}, "undoped_seebeck_coefficient_with_scattering_by_density_of_states_microvolt_per_K": {"900 K": -679}, "undoped_seebeck_coefficient_by_axis_microvolt_per_K": {"a": {"900 K": -279}, "b": {"900 K": -176}, "c": {"900 K": -717}}, "undoped_conductivity_over_relaxation_time_1e18_per_ohm_m_s": {"900 K": 0.0017}, "undoped_conductivity_over_relaxation_time_by_axis_1e18_per_ohm_m_s": {"a": {"900 K": 0.0037}, "b": {"900 K": 0.00044}, "c": {"900 K": 0.00098}}, "undoped_carriers_of_each_sign_per_cm3": {"900 K": 3.2e+16}, "fermi_level_above_the_conduction_band_bottom_eV": {"300 K": [-0.08, -0.02, 0.08, 0.34], "600 K": [-0.22, -0.09, 0.05, 0.33], "900 K": [-0.38, -0.19, 0.0, 0.31]}, "conductivity_mass_in_electron_masses": {"300 K": [0.63, 0.64, 0.66, 0.89], "600 K": [0.68, 0.68, 0.71, 0.92], "900 K": [0.74, 0.74, 0.76, 0.97]}, "seebeck_mass_in_electron_masses": {"300 K": [0.89, 0.89, 0.88, 1.1], "600 K": [0.9, 0.9, 0.91, 1.0], "900 K": [0.92, 0.92, 0.93, 1.0]}, "highest_power_factor_over_relaxation_time_1e10_W_per_m_K2_s": {"300 K": 5.4, "600 K": 14, "900 K": 25}, "doping_at_that_power_factor_per_cm3": {"300 K": 7e+19, "600 K": 2e+20, "900 K": 4e+20}, "seebeck_coefficient_at_that_power_factor_microvolt_per_K": {"300 K": -138, "600 K": -137, "900 K": -142}, "gap_of_these_bands_eV": 1.39}, "structure": {"cell": {"a": 6.002, "b": 6.465, "c": 11.217}, "sites": [["K", "4a", 0.0995, 0.1185, 0.4146], ["K", "4a", 0.1697, 0.3409, 0.7782], ["P", "4a", 0.0932, 0.5796, 0.5278], ["P", "4a", 0.1705, 0.186, 0.1032]], "relaxed_in": "r²SCAN+rVV10", "starting_structure": "a measured one from the Crystallography Open Database"}, "ground_state": {"method": "r²SCAN+rVV10", "program": "dft", "energy_above_hull_meV_per_atom": 0, "magnetic_order": "none"}, "notes_on_the_results": {"notes": ["The bands have a gap of 1.39 eV, against a gap of 1.39 eV without spin–orbit coupling.", "Within 0.3 eV of their bottom, the conduction bands have minima at Γ (one valley) and at the zone-boundary point k = (0, 0.5, 0) (one valley, in one spin–orbit branch, 0.28 eV higher). Here k is in the reciprocal axes of the conventional cell. Valleys with a barrier of under 15 meV between them count as one. Where the coupling parts the spins, a valley that is named for a point may lie beside it. Where two bands cross, the interpolation can make the crossing look like a valley.", "The sums count the calculated bands' states within 1.2 eV of the band edges, with BoltzTraP2's limit on the Fermi function's argument (fd._FD_XMAX) set to 60. For the second set, our script finds the mean squared velocity at each energy in bins of 0.005 meV, on up to eight randomly shifted k-meshes.", "BoltzTraP2 interpolated the bands from 261 k-points that symmetry leaves distinct, and misses further points near the edges by about 1 meV. The crystal's lattice planes lie up to 11.2 Å apart, so each k-point near a band edge was put on a line of 12 across the zone, at right angles to those planes. As a check, the sums were repeated with lines of half as many, and with a Fourier series that is smoother from one line to the next, each time with other random shifts. That changes the given tables of Seebeck coefficients and conductivities by 3% or less, with a coefficient's size taken as at least 86 μV/K and at most 500. Any that it changes by over 5%, or doesn't give, is null, as is an axis's coefficient wherever its conductivity is. So is any mass or power factor that rests on one, or itself changes by over 10%, or whose best doping isn't settled.", "The undoped values hang on the gap, and the coefficient above all on the assumption that electrons and holes have the same relaxation time. At 900 K they hold only for a perfect crystal, since a real one's defects can outnumber so few carriers. At 300 and 600 K so few carriers cross the gap that they aren't given.", "The remaining notes are on the crystal's structure and ground state.", "Only estimates put some other structures of this formula higher, so one may still be lower. They rest partly on stored DFT results in the DFT code's r²SCAN, shifted by a fit to the scale of the DFT code's r²SCAN+rVV10, and partly on a structure that a learned potential relaxed, and DFT didn't."]}, "run_times": {"this_property": ["r²SCAN single point, 2 runs (16 atoms): 13 s (24 k-points) and 21 s (90 k-points) on 4 vCPUs (AMD EPYC).", "r²SCAN single point with band energies (16 atoms, 24 k-points, bands at 57 k-points): 14 s on 16 vCPUs (AMD EPYC).", "r²SCAN single point with band energies (16 atoms, 24 k-points, bands at 4 k-points): 14 s on 4 vCPUs (AMD EPYC).", "r²SCAN+SOC single point with band energies, 3 runs (16 atoms, 24 k-points): from 24 s (bands at 24 k-points) to 60 s (bands at 74 k-points) on 16 vCPUs (AMD EPYC), summing to 1.9 min.", "r²SCAN+SOC single point with band energies (16 atoms, 24 k-points, bands at 156 k-points): 2.0 min on 16 vCPUs (Intel Xeon).", "BoltzTraP2, band interpolation and Boltzmann transport, 3 runs (16 atoms, 24 bands): from 13 s (169 irreducible k-points) to 14 s (261 irreducible k-points) on 4 vCPUs (Intel Xeon), summing to 40 s.", "BoltzTraP2, band interpolation and search for valleys (16 atoms, 24 bands, 111 irreducible k-points): 2 s on 4 vCPUs (Intel Xeon).", "Together these used 73 vCPU-minutes."]}}